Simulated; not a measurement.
{"formula": "C8H24Cl4N2Pb", "space_group": "Cmc2_1", "property": "relaxed structure and formation energy", "method": {"name": "r²SCAN+rVV10", "program": "dft", "known_error": "On molecular and organic crystals with hydrogen in our tests, none with a Hubbard U, it put 14 formation energies 0.1 eV per atom below their measured enthalpies, and made volumes 5% too small, on average. Its competing phases and elements may have used one too. Put on one zero, their energies agreed within 0.13 meV per atom in nine of ten, but about one magnetic run in fifty ended in another state."}, "notes": ["The values with spin–orbit coupling rest on a further run, with no atom moved. All the others leave it out.", "The hull is built from a list of measured and predicted phases of these elements, in the same method. Most of those were relaxed by a learned potential and then loosely by DFT, which in a few left the potential's cell as it was.", "Without spin–orbit coupling, which lowers free atoms of Tl, Pb, Bi and Po, the cohesive energy is too high.", "The formation energy leaves out zero-point energy, which matters with so much hydrogen, and in our tests those of compounds rich in N–H bonds lay 0.06 to 0.19 eV per atom below their measured enthalpies.", "An organic compound can lie far above the hull and still keep, since its bonds change only over high barriers.", "The groups are judged by their atoms' distances, and leave out bonds to metals.", "A label such as H1 counts that element's sites, in the structure's order.", "The formation energy is relative to N₂ molecules, H₂ molecules, fcc Pb, graphite and Cl₂ molecules.", "Our list of phases has no other structure of this formula, so none was compared.", "Without spin–orbit coupling, the gap in r²SCAN+rVV10 of a halide of Tl or Pb is typically about 10% too narrow.", "With spin–orbit coupling a gap in r²SCAN+rVV10 is usually too narrow, so it needn't be nearer the real one than the gap without."], "structure": {"cell": {"a": 27.25, "b": 7.938, "c": 7.722}, "sites": [["N", "8b", 0.0874, 0.1628, -0.0041], ["H", "8b", 0.0503, 0.1766, 0.0081], ["H", "8b", 0.0959, 0.1826, 0.8664], ["H", "8b", 0.0959, 0.0393, 0.0276], ["H", "8b", 0.1021, 0.259, 0.2428], ["H", "8b", 0.1011, 0.4108, 0.0745], ["H", "8b", 0.1789, 0.1349, 0.1116], ["H", "8b", 0.1786, 0.2958, 0.9549], ["H", "8b", 0.1867, 0.3482, 0.3462], ["H", "8b", 0.1844, 0.511, 0.1923], ["H", "8b", 0.228, 0.0553, 0.7779], ["H", "8b", 0.2378, 0.0958, 0.5557], ["H", "8b", 0.236, 0.2636, 0.7045], ["Pb", "4a", 0, 0.2629, 0.567], ["C", "8b", 0.1135, 0.2848, 0.1099], ["C", "8b", 0.1684, 0.2664, 0.0888], ["C", "8b", 0.1965, 0.3808, 0.2127], ["C", "8b", 0.2516, 0.3662, 0.1867], ["Cl", "4a", 0, 0.0475, 0.2637], ["Cl", "4a", 0, 0.4169, 0.8975], ["Cl", "8b", 0.1058, 0.2255, 0.5939]], "relaxed_in": "r²SCAN+rVV10", "before_relaxation": {"source": "a measured one from the Crystallography Open Database", "space_group": "Cmc2_1", "cell": {"a": 27.986, "b": 7.987, "c": 7.834}, "sites": [["N", "8b", 0.0865, 0.169, 0], ["H", "8b", 0.0561, 0.1841, 0.0165], ["H", "8b", 0.0932, 0.1861, 0.8929], ["H", "8b", 0.0942, 0.067, 0.0276], ["H", "8b", 0.1038, 0.2784, 0.2238], ["H", "8b", 0.1067, 0.4009, 0.0728], ["H", "8b", 0.1727, 0.1471, 0.1264], ["H", "8b", 0.1756, 0.2703, 0.9796], ["H", "8b", 0.1853, 0.3621, 0.3213], ["H", "8b", 0.1863, 0.4894, 0.1765], ["H", "8b", 0.237, 0.0696, 0.7566], ["H", "8b", 0.2445, 0.1329, 0.569], ["H", "8b", 0.2453, 0.2606, 0.721], ["Pb", "4a", 0, 0.2604, 0.568], ["C", "8b", 0.114, 0.2883, 0.1071], ["C", "8b", 0.1656, 0.2609, 0.0964], ["C", "8b", 0.1943, 0.3756, 0.2039], ["C", "8b", 0.2464, 0.351, 0.1861], ["Cl", "4a", 0, 0.0462, 0.2662], ["Cl", "4a", 0, 0.4248, 0.8884], ["Cl", "8b", 0.102, 0.2211, 0.5949]]}}, "values": {"formation_energy_eV_per_atom": -0.416, "energy_above_hull_meV_per_atom": 46, "cohesive_energy_eV_per_atom": 3.89, "band_gap_eV": 3.57, "gap_is_direct": false, "least_direct_gap_eV": 3.59, "density_g_per_cm3": 1.98, "volume_Å3_per_atom": 10.71, "magnetic_order": "none", "formation_energy_with_spin_orbit_eV_per_atom": -0.408, "band_gap_with_spin_orbit_eV": 2.59, "least_direct_gap_with_spin_orbit_eV": 2.6, "covalent_groups_of_non_metals_per_formula_unit": {"C4H12N": 2}, "dimensions_of_bonding": 2, "is_polar": true, "nearest_neighbours_Å": {"N–H": 1.02, "H–C": 1.09, "H–Cl": 2.15, "Pb–Cl": 2.83}, "neighbours": {"N": "3 H (1 at 1.02 and 2 at 1.04 Å) and 1 C at 1.49 Å", "H1": "1 N at 1.02 Å, facing 1 Cl at 2.50 Å (N–H···Cl 126°)", "H2 and H3": "1 N at 1.04 Å, facing 1 Cl at 2.15 to 2.18 Å (N–H···Cl 174°)", "H4, H5, H6, H7, H8, H9, H10, H11 and H12": "1 C at 1.09 to 1.10 Å", "Pb": "6 Cl at 2.83 to 2.91 Å [PbCl₆ octahedron, angles 83 to 99°]", "C1": "2 H at 1.09 Å (109° apart), 1 N at 1.49 Å and 1 C at 1.51 Å (N–C–C 110°)", "C2 and C3": "2 H at 1.10 Å (107° apart) and 2 C at 1.51 to 1.52 Å (C–C–C 112°)", "C4": "3 H at 1.09 Å and 1 C at 1.52 Å", "Cl1 and Cl2": "2 H at 2.50 to 2.61 Å (bonded to other atoms) and 2 Pb at 2.83 to 2.90 Å (Pb–Cl–Pb 143 to 158°)", "Cl3": "2 H at 2.15 and 2.18 Å (bonded to other atoms) and 1 Pb at 2.91 Å"}, "lowest_mixture_of_other_formulas": [{"formula": "CH4", "space_group": "I-43m", "share_of_atoms": 0.513, "formation_energy_eV_per_atom": -0.258, "structure_is_from": "the Materials Project"}, {"formula": "NH4Cl", "space_group": "P-43m", "share_of_atoms": 0.308, "formation_energy_eV_per_atom": -0.706, "structure_is_from": "the Materials Project"}, {"formula": "C", "share_of_atoms": 0.103}, {"formula": "PbCl2", "space_group": "Pnma", "share_of_atoms": 0.077, "formation_energy_eV_per_atom": -1.464, "structure_is_from": "the Materials Project"}], "energy_above_that_mixture_meV_per_atom": 46}, "measured": ["Measured at 293 K: a = 27.986 Å, b = 7.987 Å and c = 7.834 Å (Tu et al., ACS applied materials & interfaces, 2020; COD 4517594). The relaxed volume is 4.6% smaller. In the measured cell, the relaxed fractional coordinates put every atom but H within 0.19 Å of its measured place, and every H within 0.37 Å. A measured place of H is often rough, above all where it was found with X-rays, which hardly see H and put it too near the atom that it is bonded to.", "Measured: volume 11.22 Å³/atom (293 K, diffraction)."], "notes_on_the_results": {"notes": ["DFT reaches this structure both by itself and after a learned potential has taken the relaxation's first steps. No distortion of lower symmetry was looked for, except any that an order of spins or orbitals brings, so the crystal may be unstable against one.", "Through its 6 Cl, Pb shares corners with 4 Pb (Pb–Cl–Pb 143 to 158°). That count leaves out N and C.", "The strongest bonds, judged by their lengths, form layers and separate C₄H₁₂N groups, and the shortest contact between those is H–Cl at 2.15 Å. Between atoms other than H it is N–Cl at 3.18 Å.", "No moments survive from a start with parallel spins.", "The band gap is indirect, from the zone-boundary point k = (1, 0, 0) to a point near k = (0.06, 0.07, 0.01). At their nearest, the two edges' k-points lie 0.22 Å⁻¹ apart. The least direct gap lies at a point near k = (0.11, 0.03, 0). Here k is in the reciprocal axes of the conventional cell."]}, "run_times": {"relaxation_and_ground_state": ["The learned potential PET-MAD, first guess at the structure, which DFT may not use (78 atoms): 41 s on 4 vCPUs (AMD EPYC).", "r²SCAN+rVV10 single point, 3 runs (78 atoms, 15 k-points): from 18 s to 32 s (spin-polarised) on 16 vCPUs (AMD EPYC), summing to 80 s.", "r²SCAN+rVV10 relaxation, 3 runs (78 atoms): from 33 s (48 k-points, 2 steps) to 51 s (15 k-points, 10 steps) on 16 vCPUs (AMD EPYC), summing to 2.2 min.", "r²SCAN+rVV10 single point with band energies, 5 runs (78 atoms, 15 k-points): from 20 s (bands at 8 k-points) to 40 s (bands at 28 k-points) on 16 vCPUs (AMD EPYC), summing to 2.5 min.", "r²SCAN+rVV10+SOC single point with band energies, 2 runs (78 atoms, 15 k-points): 65 s (bands at 13 k-points) and 79 s (with a search for the band edges over many further k-points) on 16 vCPUs (AMD EPYC).", "Together these used 2.3 vCPU-hours."]}}